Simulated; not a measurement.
{"series": "Exchange of Cp in CoCp2 with a co-reactant, in the gas", "what_changes": "the co-reactant", "about": "These values are gathered from the members' own records, and the series may have further members that aren't given here. A pair of members is compared in the methods that have both. The methods disagree on it if two put it in opposite orders, each by more than any stated margin, and it's otherwise too close to tell if one is within that margin. Signs are counted likewise. A percentage is null where the mean size is within the margin. Agreement between methods doesn't show that they're right.", "quantities": [{"quantity": "the reaction's enthalpy at 298 K, in kJ/mol", "methods_and_checks": ["Single points, in Gaussian bases, on PBE0-D3(BJ) structures, with shared vibrational and spin–orbit terms. CCSD(T) is in a triple-zeta basis, with MP2's correction to quadruple zeta. A member may never have been made. The check that follows covers only the members that are marked as within it. On 30 measured exchange enthalpies (nearly all the mean, per ligand, of replacing all of a centre's halides, methyls or hydrides with HF or water), ωB97M-V is off by a mean of 5 kJ/mol (11%), and passes the marks that were set beforehand."], "members": [{"member": "H2, which leaves H on the centre and gives H–Cp", "note": "ωB97M-V's reaction energy is 68 kJ/mol below CCSD(T)'s 206 (both electronic), so the main value is unsure. In ωB97M-V the quartet of CoCp2 is only 11 kJ/mol higher, which is too little to be sure of its spin. CCSD(T) is unsure for CoCp2, whose T1 diagnostic is 0.043. Its own record has more doubts.", "ωB97M-V": 147.2, "PBE0-D3(BJ)": 144.7, "r²SCAN-D4": 198.5, "ωB97M(2)": 287.4, "CCSD(T)": 214.9}, {"member": "HF, which leaves F on the centre and gives H–Cp", "note": "ωB97M-V's reaction energy is 70 kJ/mol below CCSD(T)'s 119 (both electronic), so the main value is unsure. In ωB97M-V the quartet of CoCp2 is only 11 kJ/mol higher, which is too little to be sure of its spin. CCSD(T) is unsure for CoCp2, whose T1 diagnostic is 0.043. Its own record has more doubts.", "ωB97M-V": 46.6, "PBE0-D3(BJ)": 52.4, "r²SCAN-D4": 93.0, "ωB97M(2)": 187.3, "CCSD(T)": 117.1}, {"member": "NH3, which leaves NH2 on the centre and gives H–Cp", "note": "ωB97M-V's reaction energy is 61 kJ/mol below CCSD(T)'s 183 (both electronic), so the main value is unsure. In ωB97M-V the quartet of CoCp2 is only 11 kJ/mol higher, which is too little to be sure of its spin. The methods disagree on the spin of CoCp(NH2): the broken-symmetry doublet (a mixture of spins, with ⟨S²⟩ = 1.10 in ωB97M-V) is lower in ωB97M(2). Every value is for the quartet. CCSD(T) is unsure for CoCp2, whose T1 diagnostic is 0.043. Its own record has more doubts.", "ωB97M-V": 120.1, "PBE0-D3(BJ)": 118.0, "r²SCAN-D4": 158.5, "ωB97M(2)": 252.1, "CCSD(T)": 180.7}, {"member": "H2O, which leaves OH on the centre and gives H–Cp", "note": "ωB97M-V's reaction energy is 64 kJ/mol below CCSD(T)'s 155 (both electronic), so the main value is unsure. In ωB97M-V the quartet of CoCp2 is only 11 kJ/mol higher, which is too little to be sure of its spin. CCSD(T) is unsure for CoCp2, whose T1 diagnostic is 0.043. Its own record has more doubts.", "ωB97M-V": 90.8, "PBE0-D3(BJ)": 93.2, "r²SCAN-D4": 133.0, "ωB97M(2)": 226.1, "CCSD(T)": 154.5}], "agreement": {"margin": 4.0, "all methods": {"on_each_member's_sign": {"agree": 4, "disagree": 0}, "on_each_pair's_order": {"agree": 6, "disagree": 0}}, "PBE0-D3(BJ) against ωB97M-V": {"on_each_member's_sign": {"agree": 4, "disagree": 0}, "on_each_pair's_order": {"agree": 6, "disagree": 0}, "mean_difference": 0.9, "mean_absolute_difference_as_percent_of_the_mean_size": 3.2, "mean_absolute_difference_in_changes_between_members_as_percent_of_their_mean_size": 8.9}, "r²SCAN-D4 against ωB97M-V": {"on_each_member's_sign": {"agree": 4, "disagree": 0}, "on_each_pair's_order": {"agree": 6, "disagree": 0}, "mean_difference": 44.6, "mean_absolute_difference_as_percent_of_the_mean_size": 44.1, "mean_absolute_difference_in_changes_between_members_as_percent_of_their_mean_size": 13.0}, "ωB97M(2) against ωB97M-V": {"on_each_member's_sign": {"agree": 4, "disagree": 0}, "on_each_pair's_order": {"agree": 6, "disagree": 0}, "mean_difference": 137.0, "mean_absolute_difference_as_percent_of_the_mean_size": 135.5, "mean_absolute_difference_in_changes_between_members_as_percent_of_their_mean_size": 9.4}, "CCSD(T) against ωB97M-V": {"on_each_member's_sign": {"agree": 4, "disagree": 0}, "on_each_pair's_order": {"agree": 6, "disagree": 0}, "mean_difference": 65.6, "mean_absolute_difference_as_percent_of_the_mean_size": 64.9, "mean_absolute_difference_in_changes_between_members_as_percent_of_their_mean_size": 10.2}}}, {"quantity": "the saddle point's enthalpy over the separate reactants at 298 K, in kJ/mol", "methods_and_checks": ["Single points, in Gaussian bases, on PBE0-D3(BJ) structures, with shared vibrational and spin–orbit terms. CCSD(T) is in a triple-zeta basis, with MP2's correction to quadruple zeta. A member may never have been made. The check that follows covers only the members that are marked as within it. A check on 9 measured activation energies (of β-hydride elimination from alkyls of B, Al and Ga, and of the decay of SiH4, Si2H6 and GeH4) missed its marks, as only 5 gave a saddle in PBE0. With ωB97M-V added for such saddles, 9 of the same cases give one, and ωB97M-V is off by a mean of 10 kJ/mol (6.3%), and most on Si2H6, whose saddle lies under its products. Its changes between like molecules are 83% off, and too few are clear for a verdict. Any complex of the two reactants isn't calculated here. Where a Lewis acid meets a base such as NH3 or H2O, the barrier from their complex can be higher by 100 kJ/mol or more."], "members": [{"member": "H2, which leaves H on the centre and gives H–Cp", "note": "The saddle is a doublet, and leads to products of that spin or to their complex. Reaching the quartet product needs a change of spin, and a saddle in that spin may lie lower. Oxidative addition followed by reductive elimination, a common path on a centre with d electrons to spare, wasn't searched. ωB97M-V's reaction energy is 68 kJ/mol below CCSD(T)'s 206 (both electronic), so the main value is unsure. In ωB97M-V the quartet of CoCp2 is only 11 kJ/mol higher, which is too little to be sure of its spin. CCSD(T) is unsure for CoCp2, whose T1 diagnostic is 0.043. CCSD(T) is unsure for the saddle, whose T1 diagnostic is 0.045. Its own record has more doubts.", "ωB97M-V": 153.5, "PBE0-D3(BJ)": 133.3, "r²SCAN-D4": 127.9, "ωB97M(2)": 165.8, "CCSD(T)": 159.4}, {"member": "HF, which leaves F on the centre and gives H–Cp", "note": "The saddle is a doublet, and leads to products of that spin or to their complex. Reaching the quartet product needs a change of spin, and a saddle in that spin may lie lower. ωB97M-V's reaction energy is 70 kJ/mol below CCSD(T)'s 119 (both electronic), so the main value is unsure. In ωB97M-V the quartet of CoCp2 is only 11 kJ/mol higher, which is too little to be sure of its spin. CCSD(T) is unsure for CoCp2, whose T1 diagnostic is 0.043. CCSD(T) is unsure for the saddle, whose T1 diagnostic is 0.050. Its own record has more doubts.", "ωB97M-V": 85.1, "PBE0-D3(BJ)": 78.4, "r²SCAN-D4": 69.7, "ωB97M(2)": 144.7, "CCSD(T)": 123.5}, {"member": "NH3, which leaves NH2 on the centre and gives H–Cp", "note": "The saddle is a doublet, and leads to products of that spin or to their complex. Reaching the quartet product needs a change of spin, and a saddle in that spin may lie lower. ωB97M-V's reaction energy is 61 kJ/mol below CCSD(T)'s 183 (both electronic), so the main value is unsure. In ωB97M-V the quartet of CoCp2 is only 11 kJ/mol higher, which is too little to be sure of its spin. CCSD(T) is unsure for CoCp2, whose T1 diagnostic is 0.043. CCSD(T) is unsure for the saddle, whose T1 diagnostic is 0.051. Its own record has more doubts.", "ωB97M-V": 140.8, "PBE0-D3(BJ)": 125.0, "r²SCAN-D4": 114.4, "ωB97M(2)": 171.3, "CCSD(T)": 157.3}, {"member": "H2O, which leaves OH on the centre and gives H–Cp", "note": "The saddle is a doublet, and leads to products of that spin or to their complex. Reaching the quartet product needs a change of spin, and a saddle in that spin may lie lower. ωB97M-V's reaction energy is 64 kJ/mol below CCSD(T)'s 155 (both electronic), so the main value is unsure. In ωB97M-V the quartet of CoCp2 is only 11 kJ/mol higher, which is too little to be sure of its spin. CCSD(T) is unsure for CoCp2, whose T1 diagnostic is 0.043. CCSD(T) is unsure for the saddle, whose T1 diagnostic is 0.051. Its own record has more doubts.", "ωB97M-V": 117.4, "PBE0-D3(BJ)": 106.6, "r²SCAN-D4": 96.9, "ωB97M(2)": 164.8, "CCSD(T)": 147.5}], "agreement": {"margin": 4.0, "all methods": {"on_each_member's_sign": {"agree": 4, "disagree": 0}, "on_each_pair's_order": {"agree": 4, "disagree": 1, "too_close_to_tell": 1}}, "PBE0-D3(BJ) against ωB97M-V": {"on_each_member's_sign": {"agree": 4, "disagree": 0}, "on_each_pair's_order": {"agree": 6, "disagree": 0}, "mean_difference": -13.4, "mean_absolute_difference_as_percent_of_the_mean_size": 10.8, "mean_absolute_difference_in_changes_between_members_as_percent_of_their_mean_size": 19.9}, "r²SCAN-D4 against ωB97M-V": {"on_each_member's_sign": {"agree": 4, "disagree": 0}, "on_each_pair's_order": {"agree": 6, "disagree": 0}, "mean_difference": -22.0, "mean_absolute_difference_as_percent_of_the_mean_size": 17.7, "mean_absolute_difference_in_changes_between_members_as_percent_of_their_mean_size": 16.7}, "ωB97M(2) against ωB97M-V": {"on_each_member's_sign": {"agree": 4, "disagree": 0}, "on_each_pair's_order": {"agree": 4, "disagree": 1, "too_close_to_tell": 1}, "mean_difference": 37.5, "mean_absolute_difference_as_percent_of_the_mean_size": 30.2, "mean_absolute_difference_in_changes_between_members_as_percent_of_their_mean_size": 69.5}, "CCSD(T) against ωB97M-V": {"on_each_member's_sign": {"agree": 4, "disagree": 0}, "on_each_pair's_order": {"agree": 5, "disagree": 0, "too_close_to_tell": 1}, "mean_difference": 22.7, "mean_absolute_difference_as_percent_of_the_mean_size": 18.3, "mean_absolute_difference_in_changes_between_members_as_percent_of_their_mean_size": 48.6}}}]}